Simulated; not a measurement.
{"formula": "Zr3TiZn2", "space_group": "P4/mmm", "property": "magnetic moments under pressure", "method": {"name": "r²SCAN, from cells of slightly less and more volume with the shape and atoms relaxed, at 0 K", "program": "dft", "known_error": "In our tests of r²SCAN on three strongly magnetic metals, the net moment's fall with pressure was within 12% of the measured one in two of them, but three times too small in YFe₂, and in 29 crystals whose d ln m/d ln V was 1 or more, another meta-GGA found no magnetic order in half, and typically differed by a factor of two in the rest."}, "notes": ["The remaining notes are on the crystal's structure and ground state.", "r²SCAN can give a metal moments that are too large, or that the real one lacks, and can choose the wrong order."], "values": {"log_moment_slope_with_log_volume": 0.83, "hydrostatic_bulk_modulus_GPa": 105}, "structure": {"cell": {"a": 3.352, "c": 10.267}, "sites": [["Zr", "1a", 0, 0, 0], ["Zr", "2g", 0, 0, 0.3256], ["Ti", "1d", 0.5, 0.5, 0.5], ["Zn", "2h", 0.5, 0.5, 0.1639]], "relaxed_in": "r²SCAN", "starting_structure": "a calculated one from the Alexandria database"}, "ground_state": {"method": "r²SCAN", "program": "dft", "energy_above_hull_meV_per_atom": 18, "magnetic_order": "antiferromagnetic"}, "notes_on_the_results": {"notes": ["With 2% less and more volume (steps of 0.02 in ln V), and the shape and atoms relaxed, in the same magnetic order, the pressure changes by +2.18 and −2.02 GPa, which is a bulk modulus of 105 GPa. Each 1% of volume changes a by 0.32% and c by 0.36%.", "The integral of the spin density's size, which is 0.39 μB per atom, changes by −1.65% when squeezed and by +1.68% when stretched, so d ln m/d ln V is 0.83."]}, "run_times": {"this_property": ["r²SCAN relaxation in a fixed cell, 5 runs (12 atoms, 384 k-points, spin-polarised): from 16 s (1 step) to 37 s (3 steps) on 16 vCPUs (AMD EPYC), summing to 2.2 min."]}}